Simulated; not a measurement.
{"formula": "Ti3V13", "space_group": "Amm2", "property": "a calculation that gave no result", "of": {"calculation": "magnetocrystalline anisotropy", "settings": {"functional": "r2SCAN", "self-consistent": false}}, "method": {"name": "magnetocrystalline anisotropy, for the crystal as relaxed in r²SCAN", "program": "dft"}, "notes": ["The remaining notes are on the crystal's structure and ground state.", "r²SCAN can give a metal moments that are too large, or that the real one lacks, and can choose the wrong order."], "caution": "The crystal's structure or ground state is in some doubt; see the notes after the results.", "structure": {"cell": {"a": 6.151, "b": 8.651, "c": 8.743}, "sites": [["Ti", "2a", 0, 0, 0], ["Ti", "4c", 0.2533, 0, 0.2626], ["V", "2a", 0, 0, 0.5176], ["V", "2b", 0.5, 0, 0.0032], ["V", "2b", 0.5, 0, 0.5155], ["V", "4c", 0.2555, 0, 0.7548], ["V", "4d", 0, 0.2437, 0.7582], ["V", "4e", 0.5, 0.241, 0.7597], ["V", "8f", 0.2533, 0.2469, 0.5091]], "relaxed_in": "r²SCAN", "starting_structure": "a calculated one from the Alexandria database"}, "ground_state": {"method": "r²SCAN", "program": "dft", "energy_above_hull_meV_per_atom": 31, "magnetic_order": "ferrimagnetic"}, "notes_on_the_results": {"notes": ["The anisotropy is not settled, since the spins' response to spin–orbit coupling comes out unstable. An unstable response may be the method's fault, or the calculated collinear order may be no minimum.", "The remaining notes are on the crystal's structure and ground state.", "In its magnetic order, a distortion strains the crystal by up to 0.4% and shifts atoms by up to 0.03 Å, which is averaged out in the structure that is given."]}, "run_times": {"this_calculation": ["r²SCAN single point with force-theorem magnetic anisotropy, stopped by an error, 3 runs (16 atoms, 196 k-points, spin-polarised): 3.3 to 11 min each on 16 vCPUs, summing to 20 min."]}}